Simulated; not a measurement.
{"formula": "BaFeSi4O10", "space_group": "P4/ncc", "property": "the elastic constants, and the bulk, shear and Young's moduli", "method": {"name": "small strains, starting from the crystal as relaxed in vdW-DF3-opt2", "program": "VASP 6.6.1", "run_in": "vdW-DF3-opt2", "as_run": ["VASP strained the relaxed crystal, in vdW-DF3-opt2."], "by_quantity": ["bulk modulus: vdW-DF3-opt2, Hill's mean"], "in_general": "The cell is strained slightly along each independent direction, its atoms are relaxed, and the elastic constants are read from the stresses, in the ground state's own method and magnetic order. The moduli are Hill's means for a dense polycrystal at 0 K. They say how a perfect crystal gives at first, and nothing of when it yields or breaks. Our DFT code, VASP or ABINIT gives the forces and stresses, and our own scripts fit the constants to them. Outside our DFT code they also relax the atoms, and they correct VASP's stress for its cutoff."}, "notes": ["VASP strained the relaxed crystal, in vdW-DF3-opt2."], "values": {"bulk_modulus_in_GPa": 86, "shear_modulus_in_GPa": 26, "Young's_modulus_in_GPa": 71}, "structure": {"origin_choice": 2, "cell": {"a": 7.544, "c": 16.193}, "sites": [["Ba", "4b", 0.75, 0.25, 0], ["Fe", "4c", 0.25, 0.25, 0.0898], ["Si", "16g", 0.0158, 0.066, 0.3463], ["O", "8f", 0.53, 0.47, 0.25], ["O", "16g", 0.0008, 0.2196, 0.8646], ["O", "16g", 0.0244, 0.1172, 0.0892]], "relaxed_in": "vdW-DF3-opt2", "starting_structure": "a measured one from the Crystallography Open Database"}, "notes_on_the_results": {"notes": ["Elastic constants in GPa (atoms relaxed under strains of about 1%, x along a and y in the plane of a and b): C₁₁ = 144, C₁₂ = 95.1, C₁₃ = 60.5, C₃₃ = 92.4, C₄₄ = 19.7, C₆₆ = 41.3.", "A polycrystal, by Hill's mean: bulk modulus 85.8 GPa, shear modulus 25.9 GPa, Young's modulus 70.6 GPa, Poisson's ratio 0.36."]}, "run_times": {"this_calculation": ["The learned potential PET-OMat, finite-difference Hessian to precondition DFT's relaxation, 5 runs (64 atoms): 14 to 30 s each on 4 vCPUs (AMD EPYC), summing to 1.9 min.", "VASP, vdW-DF3-opt2 relaxation in a fixed cell for the elastic constants, 5 runs (64 atoms, 32 k-points, spin-polarised): from 36 min (2 steps) to 5.7 h (7 steps) on 32 vCPUs, summing to 13 h.", "Together these used 413 vCPU-hours."]}}